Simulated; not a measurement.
{"formula": "CaMgNi2Ge2", "space_group": "P-3m1", "property": "plasma frequency and Fermi velocity", "method": {"name": "r²SCAN", "program": "The DFT code and BoltzTraP2 26.3.1", "known_error": "In our tests on 28 metals, its plasma frequencies missed the measured ones by 13% in the median and were mostly too high, most of all in the magnets Fe and FeSn, at 1.7 and 2.6 times the measured."}, "notes": ["BoltzTraP2 interpolated the bands from 244 irreducible k-points. The sums over the Fermi surface are at 300 K, without spin–orbit coupling. The plasma frequency is Drude's, unscreened. All electrons are taken to have one mean free path λ, which isn't calculated. Correlations that make electrons heavier are left out."], "values": {"plasma_frequency_eV": 5.01, "rms_fermi_velocity_1e5_m_per_s": 6.06, "resistivity_times_mean_free_path_1e-16_ohm_m2": 12.3, "lowest_plasma_frequency_eV": 2.44, "highest_plasma_frequency_eV": 5.89, "resistivity_times_mean_free_path_along_best_axis_1e-16_ohm_m2": 9.14, "resistivity_times_mean_free_path_along_worst_axis_1e-16_ohm_m2": 41.6}, "structure": {"cell": {"a": 4.136, "c": 6.885}, "sites": [["Ca", "1a", 0, 0, 0], ["Mg", "1b", 0, 0, 0.5], ["Ni", "2d", "1/3", "2/3", 0.3511], ["Ge", "2d", "1/3", "2/3", 0.7111]], "relaxed_in": "r²SCAN", "starting_structure": "a calculated one from the Alexandria database"}, "ground_state": {"method": "r²SCAN", "program": "dft", "energy_above_hull_meV_per_atom": 19, "magnetic_order": "none"}, "notes_on_the_results": {"notes": ["The plasma frequency is 5.89 eV in the ab plane and 2.44 along c, with a root mean square of 5.01. On their own k-mesh, these sums have 0.44 states per eV and atom at the Fermi level.", "The resistivity times λ is 9.14 × 10⁻¹⁶ Ω m² in the ab plane and 41.6 along c, with a harmonic mean of 12.3."]}, "run_times": {"this_property": ["r²SCAN single point with band energies, 3 runs (6 atoms, 450 k-points): from 14 s (bands at 94 k-points) to 28 s (bands at 320 k-points) on 4 vCPUs (AMD EPYC), summing to 63 s.", "BoltzTraP2, band interpolation and Boltzmann transport, 2 runs (6 atoms, 5 bands): 6 s (94 irreducible k-points) and 8 s (244 irreducible k-points) on 4 vCPUs (Intel Xeon).", "Together these used 5.1 vCPU-minutes."]}}